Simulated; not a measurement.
{"formula": "CrTi3Sb2(PO4)6", "space_group": "P1", "property": "Bader charges", "method": {"name": "r²SCAN+U (U = 1 eV on Cr and 1.4 eV on Ti), with Bader's analysis of the density", "program": "our DFT code", "known_error": "In our tests on over 100 crystals, our DFT code's and VASP's mean charges of an element differed by 0.01 e in the median, and by about 0.3 e at most, in perchlorates, where our DFT code's match a calculation with all the electrons."}, "notes": ["Sites are numbered by element in the order of the structure's list, and are given only where an element's atoms differ by 0.05 e or more.", "A Bader charge is not an oxidation state: in a salt it's usually smaller, and in an alloy it also counts how the atoms share the space.", "Our own script averages the atoms' charges, and gives any maximum of the density on a bond between two like atoms of a non-metal or metalloid to those atoms.", "The values leave out spin–orbit coupling.", "The remaining notes are on the crystal's structure and ground state.", "In our tests on oxides, the gap in r²SCAN with a U missed measured ones by 0.5 eV on average, and was about as often too wide as too narrow.", "r²SCAN+U can choose the wrong magnetic order, or give one to a crystal that really has none.", "With a U, an order of the d orbitals can distort a crystal far more than it really does."], "caution": "The crystal's structure or ground state is in some doubt; see the notes after the results.", "structure": {"cell": {"a": 8.379, "b": 8.383, "c": 9.039, "alpha": 63.2, "beta": 62.79, "gamma": 60.21}, "sites": [["Cr", "1a", 0, 0, 0], ["Ti", "1a", 0.1912, 0.2062, 0.4179], ["Ti", "1a", 0.4975, 0.5049, 0.5132], ["Ti", "1a", 0.7019, 0.7073, 0.8959], ["Sb", "1a", 0.3286, 0.3284, 0.9493], ["Sb", "1a", 0.8668, 0.8754, 0.3952], ["P", "1a", 0.0997, 0.8159, 0.709], ["P", "1a", 0.3074, 0.5975, 0.2182], ["P", "1a", 0.3862, 0.1041, 0.7103], ["P", "1a", 0.5944, 0.8824, 0.2165], ["P", "1a", 0.8136, 0.3856, 0.7096], ["P", "1a", 0.8678, 0.3132, 0.2243], ["O", "1a", 0.0044, 0.3743, 0.5588], ["O", "1a", 0.0205, 0.3061, 0.278], ["O", "1a", 0.0668, 0.8262, 0.8856], ["O", "1a", 0.086, 0.0118, 0.5693], ["O", "1a", 0.0993, 0.7604, 0.2056], ["O", "1a", 0.2231, 0.0631, 0.8715], ["O", "1a", 0.2966, 0.4082, 0.2471], ["O", "1a", 0.3077, 0.6721, 0.6517], ["O", "1a", 0.3213, 0.602, 0.3796], ["O", "1a", 0.3695, 0.1178, 0.5428], ["O", "1a", 0.3734, 0.3071, 0.6936], ["O", "1a", 0.3961, 0.0331, 0.2701], ["O", "1a", 0.4526, 0.6522, 0.0518], ["O", "1a", 0.583, 0.959, 0.7254], ["O", "1a", 0.621, 0.6897, 0.3591], ["O", "1a", 0.6423, 0.8651, 0.0416], ["O", "1a", 0.6695, 0.3851, 0.6484], ["O", "1a", 0.6778, 0.3261, 0.372], ["O", "1a", 0.7365, 0.5764, 0.7434], ["O", "1a", 0.7513, 0.9477, 0.203], ["O", "1a", 0.8387, 0.2174, 0.8722], ["O", "1a", 0.8508, 0.4588, 0.0531], ["O", "1a", 0.9405, 0.1048, 0.2046], ["O", "1a", 0.9556, 0.7504, 0.7184]], "relaxed_in": "r²SCAN+U (U = 1 eV on Cr and 1.4 eV on Ti)", "starting_structure": "a calculated one from the Alexandria database"}, "values": {"mean_charges_e": {"Cr": 1.99, "Ti": 2.4, "Sb": 1.5, "P": 3.9, "O": -1.48}, "charges_of_unlike_sites_e": {"Ti1": 2.5, "Ti2": 2.47, "Ti3": 2.21, "Sb1": 0.92, "Sb2": 2.09, "O1": -1.45, "O2": -1.49, "O3": -1.46, "O4": -1.46, "O5": -1.44, "O6": -1.49, "O7": -1.49, "O8": -1.44, "O9": -1.49, "O10": -1.47, "O11": -1.46, "O12": -1.5, "O13": -1.53, "O14": -1.52, "O15": -1.48, "O16": -1.52, "O17": -1.45, "O18": -1.49, "O19": -1.5, "O20": -1.45, "O21": -1.47, "O22": -1.53, "O23": -1.45, "O24": -1.52}, "mean_basin_volumes_Å3": {"Cr": 8.1, "Ti": 7.2, "Sb": 26.0, "P": 2.8, "O": 15.4}}, "ground_state": {"method": "r²SCAN+U", "program": "our DFT code", "energy_above_hull_meV_per_atom": 89, "magnetic_order": "ferrimagnetic", "kind_of_order_is_decided_in_this_method": false}, "notes_on_the_results": {"notes": ["The remaining notes are on the crystal's structure and ground state.", "The crystal's relaxation began in space group R3 with 36 atoms in the primitive cell, and didn't keep that symmetry.", "Started from a learned potential's guess instead, DFT relaxes the crystal into another form, with space group P1 and 13.38 Å³ per atom, which is 17 meV per atom lower, and which the energy above the hull doesn't count."]}, "run_times": {"this_property": ["Our DFT code, r²SCAN+U single point with Bader charges (72 atoms, 40 k-points, spin-polarised): 11 min on 16 vCPUs (AMD EPYC)."]}}